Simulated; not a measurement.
{"material": "amorphous SiO₂/largely crystalline HfO₂ with an oxide layer of 50% Ge and 50% La, at 3.6×10¹⁴ cations/cm²", "family": "thinner and thicker dipole layers between amorphous silica and largely crystalline hafnia", "design": {"dopant": "La", "codopant": "Ge", "share": 50, "cations": 4}, "added_cations_1e14_per_cm2": {"Ge": 1.81, "La": 1.81}, "method": "Learned potentials made this structure. NEP89 quenched the two films, and PET-MAD relaxed them, and then, with every mass set to 25 u, melted the middle of the stack at 5000 K, held it at 3200 K for 4.5 ps, cooled it to 1400 K in 9 ps and then to 100 K, and relaxed it. r²SCAN at 500 eV (PAW, Γ point, dipole correction) then relaxed it for up to 12 steps, towards 0.12 eV/Å. Atoms tagged 0 stayed where the potentials put them, and those tagged 2 moved as one body. The undoped stacks' and crystalline oxides' values were calculated beforehand in the DFT code, with the same PAW files. A threshold shift is the vacuum step of a blank, which is the same stack with a layer of HfO₂, less this stack's. The blank's layer has as many cations as this one. What HSE06 adds to the blank is taken from a blank with eight. No cell was tested for whether bonds still join the silica to the hafnia.", "check_against_measurements": "At this dose the method failed its check. With La, Al and Y, mean shifts from the blank were 0.165 V off, where predicting no shift gives 0.166, though the three came out in the measured order. From the stack with no layer, which wasn't the check's zero, they were 0.05 V off. The measured values were interpolated or scaled from other doses, and the other elements and quantities are unchecked at this one. No measured shift was compared for Ge. Measured with La alone, in other stacks: −55 mV for each 10¹⁴/cm² (Suarez-Segovia et al., IEEE Electron Device Letters), and −0.35 V from a cap of unknown dose (Sato et al., VLSI Symposium 2008).", "limits": "There is no silicon channel, gate metal or fixed charge, and the layer was put at the interface by hand. The potentials have no explicit long-range electrostatics. PET-MAD's energies favour large dipoles more than r²SCAN's do, so it probably exaggerates differences between layers. The slab's free faces can set its gap. The melt's height is fixed by an assumed volume for each oxide, which the added thickness mostly repeats.", "note": "This is one small glass. Its step scatters from glass to glass by 0.6 to 1.2 V, depending on the layer, so only the mean of many is a prediction. A state's shares are as the DFT code divides it among the atoms, and another division would give other shares.", "zero_of_the_shifts": "The blank only adds HfO₂ to HfO₂, which should shift nothing, yet its vacuum step lies 0.21 ± 0.05 V from that of the stack with no layer, for an unknown cause. So the zero of these shifts is unsure by about that much, and those from the blank were mostly more negative than the measured ones.", "threshold_shift_of_all_cells_V": {"mean": -0.225, "standard_error": 0.069, "cells": 127, "mean_from_the_stack_with_no_layer": -0.007}, "r2SCAN": {"vacuum_step_hafnia_less_silica_eV": -0.47, "slab_gap_eV": 4.206, "highest_filled_state_shares": {"O": 0.95, "Si": 0.0, "Hf": 0.05, "La": 0.0, "Ge": 0.0}, "lowest_empty_state_shares": {"O": 0.36, "Si": 0.02, "Hf": 0.26, "La": 0.33, "Ge": 0.02}, "threshold_shift_V": -0.778, "largest_force_left_eV_per_angstrom": 0.092, "dopants": {"Ge": {"effective_coordination_number": 4.41, "oxygen_bond_angstrom": 1.79, "share_of_its_oxygens_on_Si": 0.67, "share_of_its_oxygens_on_Hf": 0.33}, "La": {"effective_coordination_number": 5.32, "oxygen_bond_angstrom": 2.434, "share_of_its_oxygens_on_Si": 0.3, "share_of_its_oxygens_on_Hf": 0.7}}, "Si_O_Si_bridges": 40, "oxygens_on_one_Si": 16, "O_O_bonds": 0}, "structure_from_the_learned_potentials": {"cell_angstrom": [10.5, 10.5, 28.0], "elements": "O O O O O O O O O O Si O O Si O Si O Si Si Si O O Si O Si Si O O O O O O O O O Si Si Si Si O O O O Si Si Si Si O O O O O O Si O Si Si Si O Si Si O O O Si O O O O O O O Hf O O Hf O O O Hf Hf O Hf O Hf Hf Hf Hf O Hf O O Hf O O O Hf Hf Hf O O O O O O O O O O O O Hf Hf O Hf Hf O O O Hf O O Hf O O O O O Hf O O O O O O Hf O O Hf O O O O Hf O O O La O O O Ge O La Ge", "tags": "00000010100110011001011100111000000101111111001101010010101110101011111111121122221111221121212211222221111222121122121111112121212212212211222211111111111", "positions_angstrom": [[5.554, 1.892, 6.329], [6.562, 4.452, 5.821], [10.26, 9.547, 7.767], [0.335, 1.472, 8.886], [4.855, 10.169, 7.694], [3.696, 0.195, 5.353], [10.472, 4.386, 12.232], [0.95, 10.071, 5.44], [2.38, 7.583, 14.492], [6.982, 8.707, 7.795], [5.445, 3.518, 6.624], [10.348, 9.773, 12.581], [4.091, 0.762, 11.726], [2.313, 3.588, 6.257], [0.058, 5.784, 8.032], [3.616, 7.302, 9.826], [2.447, 5.594, 12.719], [0.138, 5.9, 6.418], [1.889, 1.726, 8.489], [1.613, 6.314, 13.942], [4.656, 7.613, 8.599], [2.075, 7.19, 9.263], [2.783, 1.822, 15.245], [7.981, 3.641, 9.658], [2.177, 0.62, 5.813], [10.296, 10.442, 9.095], [9.552, 0.972, 14.253], [1.498, 1.35, 11.894], [9.203, 2.102, 11.609], [8.821, 9.131, 5.736], [3.919, 3.954, 6.166], [5.776, 3.847, 8.214], [0.394, 7.495, 6.068], [2.238, 0.575, 7.422], [6.264, 9.827, 5.553], [3.972, 9.641, 12.022], [7.304, 8.705, 6.181], [2.998, 1.847, 11.272], [0.875, 6.07, 9.423], [1.232, 5.212, 15.078], [8.799, 10.32, 9.713], [6.483, 5.635, 10.312], [3.913, 8.551, 10.819], [2.793, 4.912, 11.298], [7.601, 5.665, 6.264], [6.919, 4.729, 9.018], [7.407, 10.358, 10.553], [5.119, 9.425, 13.128], [7.612, 5.646, 7.886], [3.893, 5.893, 10.603], [9.173, 5.46, 5.817], [7.635, 9.708, 12.018], [2.057, 3.175, 7.805], [10.387, 9.056, 6.224], [0.873, 9.847, 10.201], [5.102, 0.3, 6.21], [9.864, 9.871, 14.122], [5.566, 8.991, 8.56], [1.634, 4.801, 10.146], [1.137, 10.173, 11.754], [7.842, 2.668, 10.971], [7.103, 7.134, 5.727], [2.406, 9.506, 12.471], [1.957, 2.213, 5.391], [9.966, 5.9, 12.025], [1.336, 4.87, 5.907], [6.13, 9.545, 9.965], [8.387, 6.023, 12.409], [3.281, 3.387, 11.656], [10.286, 6.52, 10.56], [2.917, 1.669, 9.696], [6.919, 1.398, 10.585], [5.191, 0.459, 15.529], [9.631, 4.774, 17.086], [8.173, 6.834, 19.008], [1.157, 7.264, 21.114], [6.889, 6.67, 16.43], [4.828, 5.261, 17.675], [8.156, 5.898, 22.59], [9.907, 4.599, 22.219], [4.659, 2.015, 21.117], [4.659, 5.896, 22.586], [9.998, 6.248, 18.363], [8.126, 1.4, 18.979], [0.771, 3.732, 16.406], [7.908, 8.644, 16.52], [6.405, 9.848, 22.216], [6.409, 4.602, 22.217], [9.56, 3.447, 14.673], [6.296, 0.469, 18.541], [6.405, 8.375, 20.824], [1.578, 2.508, 14.451], [1.156, 2.013, 21.119], [1.629, 4.761, 17.855], [1.155, 8.704, 22.64], [8.155, 0.646, 22.594], [2.157, 8.988, 15.992], [9.984, 0.77, 18.326], [9.904, 9.85, 22.217], [2.908, 3.125, 20.833], [9.907, 3.125, 20.831], [8.153, 8.705, 22.636], [4.66, 3.455, 22.644], [1.164, 7.12, 19.028], [6.718, 8.984, 18.095], [2.876, 7.492, 17.007], [4.584, 7.392, 19.081], [4.653, 0.646, 22.589], [9.907, 8.375, 20.827], [2.906, 8.376, 20.827], [4.685, 1.674, 19.045], [8.156, 7.263, 21.112], [2.968, 6.178, 18.406], [9.94, 2.17, 16.903], [4.656, 7.264, 21.113], [2.908, 4.599, 22.219], [4.36, 10.41, 17.299], [1.157, 5.894, 22.588], [6.258, 9.213, 15.295], [6.226, 6.624, 18.359], [7.212, 3.737, 15.57], [1.114, 1.832, 19.037], [8.258, 1.974, 15.629], [0.141, 6.738, 13.269], [8.157, 3.456, 22.644], [6.505, 1.397, 16.745], [9.904, 5.846, 20.632], [6.866, 0.929, 14.237], [8.157, 2.013, 21.119], [8.808, 10.397, 16.845], [1.156, 3.453, 22.647], [2.899, 0.597, 20.633], [9.517, 7.414, 16.761], [2.907, 5.848, 20.633], [9.902, 0.597, 20.634], [2.838, 0.919, 18.435], [4.656, 8.704, 22.64], [6.404, 0.598, 20.633], [10.436, 2.606, 13.09], [2.436, 2.242, 16.793], [1.154, 0.645, 22.591], [6.408, 5.847, 20.63], [6.409, 3.126, 20.83], [2.905, 9.851, 22.218], [5.916, 5.686, 13.427], [0.416, 9.346, 15.165], [8.481, 8.983, 14.34], [5.207, 4.662, 15.42], [1.425, 10.124, 17.671], [7.055, 3.539, 12.11], [3.041, 0.198, 15.083], [6.89, 9.738, 13.606], [4.304, 2.335, 14.955], [8.693, 5.642, 15.109], [6.801, 5.27, 12.019]]}, "structure_after_r2SCAN": {"cell_angstrom": [10.5, 10.5, 28.0], "elements": "O O O O O O O O O O Si O O Si O Si O Si Si Si O O Si O Si Si O O O O O O O O O Si Si Si Si O O O O Si Si Si Si O O O O O O Si O Si Si Si O Si Si O O O Si O O O O O O O Hf O O Hf O O O Hf Hf O Hf O Hf Hf Hf Hf O Hf O O Hf O O O Hf Hf Hf O O O O O O O O O O O O Hf Hf O Hf Hf O O O Hf O O Hf O O O O O Hf O O O O O O Hf O O Hf O O O O Hf O O O La O O O Ge O La Ge", "tags": "00000010100110011001011100111000000101111111001101010010101110101011111111121122221111221121212211222221111222121122121111112121212212212211222211111111111", "positions_angstrom": [[5.554, 1.892, 6.329], [6.562, 4.452, 5.821], [10.26, 9.547, 7.767], [0.335, 1.472, 8.886], [4.855, 10.169, 7.694], [3.696, 0.195, 5.353], [10.257, 4.459, 12.163], [0.95, 10.071, 5.44], [2.15, 7.68, 14.476], [6.982, 8.707, 7.795], [5.445, 3.518, 6.624], [10.24, 9.9, 12.608], [4.008, 0.846, 11.799], [2.313, 3.588, 6.257], [0.058, 5.784, 8.032], [3.542, 7.387, 9.787], [2.283, 5.6, 12.811], [0.138, 5.9, 6.418], [1.889, 1.726, 8.489], [1.378, 6.403, 13.95], [4.656, 7.613, 8.599], [2.027, 7.221, 9.18], [2.506, 1.964, 15.207], [8.02, 3.708, 9.652], [2.177, 0.62, 5.813], [10.296, 10.442, 9.095], [9.288, 1.075, 14.24], [1.414, 1.42, 11.893], [9.12, 2.077, 11.542], [8.821, 9.131, 5.736], [3.919, 3.954, 6.166], [5.776, 3.847, 8.214], [0.394, 7.495, 6.068], [2.238, 0.575, 7.422], [6.264, 9.827, 5.553], [3.858, 9.706, 11.936], [7.304, 8.705, 6.181], [2.918, 1.923, 11.3], [0.83, 6.121, 9.421], [0.891, 5.342, 15.08], [8.778, 10.351, 9.678], [6.352, 5.609, 10.265], [3.744, 8.76, 10.622], [2.699, 5.008, 11.365], [7.601, 5.665, 6.264], [6.919, 4.729, 9.018], [7.377, 10.437, 10.5], [5.051, 9.313, 12.922], [7.612, 5.646, 7.886], [3.772, 6.066, 10.726], [9.173, 5.46, 5.817], [7.564, 9.953, 12.024], [2.057, 3.175, 7.805], [10.387, 9.056, 6.224], [0.82, 9.855, 10.234], [5.102, 0.3, 6.21], [9.621, 9.982, 14.106], [5.566, 8.991, 8.56], [1.572, 4.876, 10.186], [1.046, 10.248, 11.783], [7.786, 2.695, 10.914], [7.103, 7.134, 5.727], [2.32, 9.543, 12.454], [1.957, 2.213, 5.391], [9.805, 5.99, 11.955], [1.336, 4.87, 5.907], [6.135, 9.537, 9.963], [8.221, 6.143, 12.302], [3.212, 3.472, 11.659], [10.209, 6.603, 10.506], [2.887, 1.691, 9.722], [6.855, 1.471, 10.412], [4.905, 0.611, 15.495], [9.296, 4.87, 17.053], [7.779, 6.993, 18.946], [0.749, 7.385, 21.07], [6.513, 6.776, 16.377], [4.453, 5.41, 17.635], [7.749, 6.02, 22.546], [9.499, 4.72, 22.175], [4.251, 2.136, 21.073], [4.251, 6.017, 22.542], [9.59, 6.364, 18.317], [7.728, 1.538, 18.944], [0.43, 3.823, 16.387], [7.535, 8.74, 16.485], [5.997, 9.969, 22.172], [6.002, 4.724, 22.173], [9.26, 3.563, 14.595], [5.907, 0.586, 18.503], [5.998, 8.497, 20.78], [1.324, 2.669, 14.393], [0.748, 2.135, 21.074], [1.33, 4.813, 17.81], [0.748, 8.825, 22.595], [7.747, 0.767, 22.55], [1.901, 9.126, 15.973], [9.574, 0.901, 18.314], [9.497, 9.971, 22.173], [2.5, 3.246, 20.789], [9.499, 3.247, 20.787], [7.746, 8.826, 22.592], [4.252, 3.577, 22.599], [0.756, 7.212, 18.978], [6.302, 9.09, 18.033], [2.493, 7.592, 16.987], [4.172, 7.521, 19.045], [4.246, 0.767, 22.545], [9.499, 8.496, 20.783], [2.499, 8.498, 20.783], [4.307, 1.79, 18.99], [7.748, 7.385, 21.068], [2.578, 6.28, 18.383], [9.546, 2.275, 16.853], [4.248, 7.385, 21.068], [2.5, 4.72, 22.175], [4.025, 10.537, 17.223], [0.75, 6.016, 22.543], [5.954, 9.368, 15.232], [5.827, 6.792, 18.319], [6.902, 3.875, 15.52], [0.729, 1.952, 18.983], [7.922, 2.14, 15.538], [-0.029, 6.842, 13.181], [7.75, 3.578, 22.6], [6.231, 1.496, 16.706], [9.496, 5.968, 20.587], [6.566, 1.062, 14.162], [7.749, 2.134, 21.075], [8.523, 10.398, 16.906], [0.748, 3.574, 22.602], [2.492, 0.719, 20.588], [9.136, 7.477, 16.676], [2.499, 5.97, 20.589], [9.495, 0.718, 20.59], [2.45, 1.042, 18.402], [4.249, 8.825, 22.596], [5.996, 0.719, 20.589], [10.216, 2.704, 13.071], [2.071, 2.327, 16.741], [0.746, 0.766, 22.547], [6.001, 5.969, 20.585], [6.002, 3.247, 20.786], [2.498, 9.972, 22.173], [5.798, 5.724, 13.364], [0.148, 9.436, 15.168], [8.219, 9.104, 14.315], [4.904, 4.867, 15.388], [1.143, 10.209, 17.637], [7.008, 3.562, 12.064], [2.769, 0.354, 14.986], [6.67, 9.867, 13.538], [4.023, 2.517, 14.984], [8.404, 5.77, 15.046], [6.686, 5.287, 11.971]]}, "run_times": ["melt and quench of 2 cells with the learned potential PET-MAD, 64 runs (155 atoms): 2,180 to 5,433 s each on 4 vCPUs (AMD EPYC, Intel Xeon).", "r²SCAN relaxation, 128 runs (155 atoms): 104 to 811 s each on 16 vCPUs (AMD EPYC, Intel Xeon).", "HSE06 single point, 4 runs (155 atoms): 494 to 588 s each on 16 vCPUs (AMD EPYC)."]}